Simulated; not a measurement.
{"material": "amorphous Lu₁O₁.₂₉N₀.₁₄ on monolayer MoS₂", "family": "amorphous insulators on monolayer channels", "design": {"channel": "MoS2", "host": "Lu", "guest": null, "share": 0.3, "nitrogen": 0.1}, "what": "one periodic stack of amorphous Lu₁O₁.₂₉N₀.₁₄ and monolayer MoS₂, with two interfaces", "formula": "Lu45Mo12H8N7O61S24", "method": "A stack is periodic, with one perfect trigonal prismatic sheet of 12 formula units between the two faces of a film of the insulator. The film was melted and quenched alone by the learned potential PET-MAD, with every mass set to 25 u, and four hydrogens on each face, which extra anions balance (two H₂O in an oxide). Restraints kept it within 21 Å, the anions apart, and each hydrogen on an anion near its face. That potential, with D3's dispersion, laid the sheet on the film and set the stack's height. Then r²SCAN+rVV10 relaxed its atoms for up to about eight steps at Γ, and r²SCAN at one other k-point lined up the sheet and the film's middle by the potentials at their atoms. The insulator's edges are medians over 6 cells of the glass alone, which PET-MAD quenched and r²SCAN relaxed. They are from PBE0 with 1/ε∞ of exact exchange, in one snapshot of PET-MAD's zero-point and 300 K vibrations. The sheet is cut from the 2H crystal, as r²SCAN+rVV10 relaxes that. Its edges are the free sheet's in HSE06, each moved as spin–orbit coupling moves r²SCAN's. The code is our DFT code, but for the crystal, the spin–orbit shifts and the glass's ε∞, which are VASP's.", "check_against_measurements": {"summary": "This method failed its check, against 20 barriers for holes by photoemission on MoS₂ and WS₂ of one or more layers. A change of insulator was 1.31 eV off (root mean square), where 0.5 was allowed and predicting no change gives 1.28. The values were 1.0 eV off, and the worst, one each of TiO₂ and ZnO, 2.5 eV. Three changes of channel on silica were 0.95 eV off, against 0.57. Six conduction edges by internal photoemission were from 0.4 eV too low to 1.4 eV too high. These figures are from before hydrogen was tethered to the anions in the melt. The channel's gap, which the barrier for electrons subtracts, is unchecked, as are the density, the permittivity and the bonds.", "properties": {}}, "caveats": ["The barriers rest on the dipoles of the film's faces, which the potential and the assumed amount of hydrogen set, and the standard errors leave that out. The potential feels no long-range field, and nothing keeps a film unpolarised. So a stack's barriers are for the film's middle, between faces whose own can differ by 2 eV. An insulator that is grown on a sheet may meet it quite differently, and its screening of the sheet's gap isn't included.", "A stack has a gap if r²SCAN gives it over 0.3 eV at its one k-point. The others are averaged in, and the mean is unsound if they are the majority.", "By our own rule, a cell is partly crystallised if its cations' strongest Bragg peak is over half a perfect crystal's. Glassy ones have 0.15 to 0.4 of it, and some lie between.", "The hybrid's gaps of these glasses can miss those of real films by about 2 eV either way. Silica's is 9.9 eV against a measured 8.9 (Afanas'ev and Stesmans, 2000).", "The quick quench leaves defects in some films, such as molecules of water, or silicon with under four anions."], "this_stack": {"electron_barrier_ev": 2.78, "hole_barrier_ev": -0.701, "r2scan_gap_at_one_k_point_ev": 0.395}, "mean_of_all_stacks": {"electron_barrier_ev": null, "hole_barrier_ev": null, "percent_with_a_gap": 25.0}, "partly_crystallised": false, "strongest_bragg_peak_of_the_cations": 0.328, "closest_pair_across_without_hydrogen": {"atoms": "S–O", "angstrom": 3.02}, "hydrogens_on_no_anion": 0, "oxygens_with_two_or_more_hydrogens": 0, "quench_ps": 15.0, "structure_from_learned_potential": {"lattice_angstrom": [[11.0, 0.0, 0.0], [-5.5, 9.526, 0.0], [0.0, 0.0, 27.399]], "sites_fractional": [["Mo", 0.1688, 0.6645, 0.0511], ["S", 0.8347, 0.3301, 0.9944], ["S", 0.835, 0.3308, 0.1078], ["Mo", 0.3351, 0.9981, 0.0509], ["S", 0.0016, 0.6643, 0.9945], ["S", 0.0016, 0.665, 0.1076], ["Mo", 0.1682, 0.1643, 0.0506], ["S", 0.8352, 0.8314, 0.994], ["S", 0.8358, 0.8326, 0.1068], ["Mo", 0.335, 0.4973, 0.0508], ["S", 0.0015, 0.1648, 0.9941], ["S", 0.0019, 0.1644, 0.1075], ["Mo", 0.5021, 0.8311, 0.0513], ["S", 0.1681, 0.4975, 0.9944], ["S", 0.1687, 0.4975, 0.1076], ["Mo", 0.5012, 0.3303, 0.0505], ["S", 0.1688, 0.9981, 0.994], ["S", 0.1684, 0.9987, 0.1074], ["Mo", 0.6683, 0.6639, 0.0507], ["S", 0.335, 0.3312, 0.9938], ["S", 0.335, 0.3309, 0.1073], ["Mo", 0.8348, 0.9983, 0.0507], ["S", 0.5015, 0.6645, 0.9942], ["S", 0.5015, 0.6639, 0.1076], ["Mo", 0.6678, 0.1637, 0.0511], ["S", 0.3366, 0.8318, 0.9946], ["S", 0.3353, 0.8317, 0.1078], ["Mo", 0.8346, 0.497, 0.051], ["S", 0.502, 0.164, 0.9942], ["S", 0.5013, 0.1649, 0.1076], ["Mo", 0.0024, 0.832, 0.0507], ["S", 0.6685, 0.4972, 0.994], ["S", 0.6672, 0.4963, 0.1074], ["Mo", 0.0016, 0.3306, 0.051], ["S", 0.6677, 0.9975, 0.9944], ["S", 0.6684, 0.9977, 0.1078], ["O", 0.2435, 0.6567, 0.7867], ["Lu", 0.8671, 0.5336, 0.5946], ["N", 0.5876, 0.8251, 0.3514], ["O", 0.5565, 0.655, 0.4788], ["O", 0.9684, 0.4087, 0.5585], ["O", 0.145, 0.0068, 0.5802], ["Lu", 0.9166, 0.0639, 0.6995], ["O", 0.2998, 0.4396, 0.8361], ["Lu", 0.5084, 0.1756, 0.8007], ["O", 0.2786, 0.208, 0.4331], ["Lu", 0.6136, 0.846, 0.525], ["O", 0.1007, 0.6267, 0.3283], ["Lu", 0.5112, 0.1803, 0.6122], ["O", 0.4736, 0.1712, 0.5366], ["O", 0.8472, 0.7418, 0.3133], ["O", 0.1174, 0.3871, 0.3423], ["O", 0.094, 0.0824, 0.8251], ["Lu", 0.7843, 0.6837, 0.7194], ["Lu", 0.7729, 0.2721, 0.706], ["Lu", 0.0869, 0.9325, 0.769], ["O", 0.8447, 0.885, 0.7469], ["O", 0.6415, 0.4542, 0.4471], ["Lu", 0.1729, 0.4029, 0.6537], ["N", 0.2438, 0.9568, 0.4756], ["Lu", 0.9316, 0.4478, 0.4862], ["O", 0.072, 0.2431, 0.5874], ["O", 0.5159, 0.1424, 0.406], ["Lu", 0.85, 0.1206, 0.4617], ["N", 0.2439, 0.6209, 0.6776], ["O", 0.8558, 0.761, 0.4223], ["Lu", 0.1605, 0.394, 0.5293], ["O", 0.6849, 0.5517, 0.5686], ["Lu", 0.0531, 0.9453, 0.4425], ["O", 0.7569, 0.2524, 0.4648], ["Lu", 0.7956, 0.8535, 0.3605], ["N", 0.541, 0.1896, 0.721], ["O", 0.4125, 0.9852, 0.3223], ["O", 0.1746, 0.8569, 0.7097], ["O", 0.4207, 0.305, 0.6303], ["Lu", 0.9654, 0.0249, 0.5647], ["O", 0.5569, 0.68, 0.7876], ["Lu", 0.4398, 0.4225, 0.452], ["O", 0.5447, 0.732, 0.5901], ["Lu", 0.4836, 0.0462, 0.4802], ["O", 0.9376, 0.6296, 0.5154], ["Lu", 0.3214, 0.7669, 0.3201], ["O", 0.9564, 0.2705, 0.6704], ["O", 0.6364, 0.3767, 0.8436], ["Lu", 0.829, 0.5042, 0.8051], ["Lu", 0.1488, 0.5334, 0.4043], ["Lu", 0.6633, 0.9171, 0.7793], ["Lu", 0.7142, 0.346, 0.4008], ["O", 0.149, 0.7184, 0.588], ["Lu", 0.3424, 0.4512, 0.3208], ["Lu", 0.4691, 0.4865, 0.5877], ["N", 0.9052, 0.6987, 0.6501], ["O", 0.9482, 0.5189, 0.4131], ["O", 0.169, 0.5731, 0.4844], ["O", 0.0444, 0.0925, 0.4933], ["O", 0.7949, 0.478, 0.3353], ["Lu", 0.7566, 0.645, 0.4917], ["O", 0.2847, 0.5155, 0.589], ["O", 0.842, 0.9684, 0.6315], ["Lu", 0.2012, 0.2706, 0.7787], ["O", 0.7274, 0.6535, 0.2076], ["Lu", 0.4364, 0.6421, 0.7181], ["O", 0.8036, 0.8248, 0.5373], ["Lu", 0.1299, 0.8609, 0.6329], ["O", 0.4158, 0.8508, 0.5275], ["Lu", 0.962, 0.6869, 0.3636], ["O", 0.3026, 0.9813, 0.7923], ["O", 0.3465, 0.3691, 0.522], ["O", 0.7819, 0.2228, 0.3515], ["O", 0.5234, 0.4475, 0.2894], ["O", 0.9151, 0.4404, 0.7513], ["O", 0.3119, 0.7458, 0.3969], ["O", 0.9572, 0.7055, 0.7757], ["O", 0.1907, 0.7791, 0.8877], ["N", 0.5846, 0.5981, 0.6744], ["O", 0.3992, 0.2951, 0.7828], ["O", 0.1163, 0.109, 0.7253], ["Lu", 0.7448, 0.5629, 0.2679], ["O", 0.3002, 0.4069, 0.7162], ["Lu", 0.3326, 0.8404, 0.8341], ["Lu", 0.7378, 0.7441, 0.6159], ["O", 0.9339, 0.0451, 0.3983], ["Lu", 0.1246, 0.2352, 0.3912], ["O", 0.3853, 0.9579, 0.6349], ["N", 0.7354, 0.3099, 0.6271], ["O", 0.7845, 0.0676, 0.5374], ["O", 0.5217, 0.863, 0.7217], ["O", 0.0462, 0.3234, 0.4497], ["O", 0.8599, 0.4471, 0.2438], ["Lu", 0.4035, 0.9632, 0.7117], ["O", 0.7903, 0.1113, 0.7443], ["Lu", 0.2669, 0.135, 0.52], ["Lu", 0.5254, 0.4867, 0.8188], ["Lu", 0.4876, 0.7366, 0.4186], ["O", 0.1174, 0.9112, 0.3736], ["O", 0.2725, 0.2372, 0.3357], ["Lu", 0.1873, 0.7618, 0.513], ["Lu", 0.9331, 0.4056, 0.3116], ["O", 0.6703, 0.497, 0.7595], ["O", 0.3556, 0.5053, 0.398], ["Lu", 0.3194, 0.0849, 0.368], ["Lu", 0.8585, 0.2215, 0.5969], ["Lu", 0.4859, 0.3693, 0.7043], ["O", 0.6186, 0.9533, 0.4477], ["Lu", 0.3485, 0.7368, 0.6089], ["O", 0.5455, 0.9933, 0.8224], ["O", 0.3432, 0.614, 0.2732], ["Lu", 0.5993, 0.0319, 0.3626], ["Lu", 0.0962, 0.6355, 0.7262], ["H", 0.7417, 0.7165, 0.1813], ["H", 0.8806, 0.4428, 0.2099], ["H", 0.414, 0.6473, 0.2481], ["H", 0.4864, 0.3476, 0.2903], ["H", 0.1008, 0.0748, 0.8597], ["H", 0.2443, 0.5776, 0.8024], ["H", 0.1615, 0.7702, 0.9211], ["H", 0.2673, 0.4445, 0.8682]]}, "structure_after_r2scan": {"lattice_angstrom": [[11.0, 0.0, 0.0], [-5.5, 9.526, 0.0], [0.0, 0.0, 27.399]], "sites_fractional": [["Mo", 0.1723, 0.6551, 0.021], ["S", 0.8381, 0.3217, 0.9638], ["S", 0.8381, 0.3205, 0.0779], ["Mo", 0.3393, 0.9879, 0.0209], ["S", 0.0029, 0.6532, 0.9649], ["S", 0.0049, 0.6542, 0.0784], ["Mo", 0.172, 0.1546, 0.0208], ["S", 0.8383, 0.8207, 0.9642], ["S", 0.8384, 0.8213, 0.0784], ["Mo", 0.3385, 0.4876, 0.0207], ["S", 0.005, 0.1545, 0.9638], ["S", 0.0058, 0.1551, 0.0778], ["Mo", 0.506, 0.8213, 0.0212], ["S", 0.1718, 0.4889, 0.9638], ["S", 0.172, 0.4879, 0.0778], ["Mo", 0.5054, 0.3213, 0.0209], ["S", 0.1716, 0.9868, 0.964], ["S", 0.1725, 0.9883, 0.0779], ["Mo", 0.6718, 0.654, 0.0215], ["S", 0.3391, 0.321, 0.9637], ["S", 0.3384, 0.3211, 0.0778], ["Mo", 0.8387, 0.988, 0.0211], ["S", 0.506, 0.6542, 0.9638], ["S", 0.5046, 0.6537, 0.0781], ["Mo", 0.6717, 0.1542, 0.0207], ["S", 0.3409, 0.8218, 0.9641], ["S", 0.3391, 0.8215, 0.0781], ["Mo", 0.8371, 0.4873, 0.0214], ["S", 0.5052, 0.1546, 0.9635], ["S", 0.5055, 0.1546, 0.0778], ["Mo", 0.0047, 0.8209, 0.0214], ["S", 0.6715, 0.4888, 0.9641], ["S", 0.6709, 0.4871, 0.0786], ["Mo", 0.0052, 0.3214, 0.0208], ["S", 0.6723, 0.9876, 0.9639], ["S", 0.6722, 0.9882, 0.078], ["O", 0.2298, 0.6366, 0.7888], ["Lu", 0.867, 0.538, 0.6035], ["N", 0.5983, 0.8337, 0.3579], ["O", 0.5519, 0.655, 0.4873], ["O", 0.9667, 0.4117, 0.5664], ["O", 0.1443, 0.0096, 0.5879], ["Lu", 0.9183, 0.0687, 0.7099], ["O", 0.3088, 0.4301, 0.8547], ["Lu", 0.52, 0.188, 0.8131], ["O", 0.276, 0.2099, 0.442], ["Lu", 0.6095, 0.8456, 0.5335], ["O", 0.0928, 0.6279, 0.3361], ["Lu", 0.5104, 0.1915, 0.6207], ["O", 0.4709, 0.1748, 0.5452], ["O", 0.8421, 0.7385, 0.3174], ["O", 0.1128, 0.3871, 0.3503], ["O", 0.1085, 0.0871, 0.839], ["Lu", 0.7863, 0.6977, 0.7318], ["Lu", 0.7711, 0.2782, 0.7144], ["Lu", 0.0968, 0.9407, 0.7806], ["O", 0.8472, 0.8973, 0.7625], ["O", 0.6376, 0.4546, 0.4563], ["Lu", 0.1768, 0.4044, 0.6638], ["N", 0.2414, 0.9582, 0.482], ["Lu", 0.9279, 0.4508, 0.4941], ["O", 0.0692, 0.2453, 0.5962], ["O", 0.5114, 0.1423, 0.4152], ["Lu", 0.8453, 0.1216, 0.4711], ["N", 0.2442, 0.6233, 0.6859], ["O", 0.8468, 0.7586, 0.429], ["Lu", 0.1565, 0.3957, 0.5381], ["O", 0.6835, 0.5539, 0.5784], ["Lu", 0.0433, 0.9415, 0.4516], ["O", 0.753, 0.2537, 0.4737], ["Lu", 0.8038, 0.8633, 0.3651], ["N", 0.5478, 0.2071, 0.7333], ["O", 0.4068, 0.9885, 0.3311], ["O", 0.1779, 0.8698, 0.7188], ["O", 0.4238, 0.3192, 0.642], ["Lu", 0.9632, 0.026, 0.5738], ["O", 0.5529, 0.6893, 0.8055], ["Lu", 0.4373, 0.4254, 0.4604], ["O", 0.5426, 0.7316, 0.599], ["Lu", 0.4829, 0.048, 0.4892], ["O", 0.9352, 0.6344, 0.523], ["Lu", 0.3097, 0.7704, 0.327], ["O", 0.96, 0.2755, 0.6808], ["O", 0.6489, 0.387, 0.8567], ["Lu", 0.8399, 0.5181, 0.8159], ["Lu", 0.1487, 0.5373, 0.4128], ["Lu", 0.668, 0.9254, 0.7938], ["Lu", 0.7073, 0.3445, 0.4099], ["O", 0.1452, 0.7209, 0.5975], ["Lu", 0.3338, 0.448, 0.3287], ["Lu", 0.4657, 0.4903, 0.5947], ["N", 0.9068, 0.6989, 0.6617], ["O", 0.9429, 0.5151, 0.4193], ["O", 0.1656, 0.5771, 0.492], ["O", 0.0408, 0.0949, 0.5017], ["O", 0.7835, 0.4749, 0.3432], ["Lu", 0.7522, 0.646, 0.5006], ["O", 0.2813, 0.5186, 0.5975], ["O", 0.8494, 0.9654, 0.6432], ["Lu", 0.2116, 0.2796, 0.7929], ["O", 0.7554, 0.6206, 0.2045], ["Lu", 0.4202, 0.6425, 0.7351], ["O", 0.8004, 0.8262, 0.5459], ["Lu", 0.1294, 0.8664, 0.6413], ["O", 0.4128, 0.8533, 0.5372], ["Lu", 0.9521, 0.6854, 0.3715], ["O", 0.3177, 0.9935, 0.8011], ["O", 0.344, 0.3708, 0.5307], ["O", 0.7768, 0.2213, 0.3608], ["O", 0.5101, 0.4463, 0.2899], ["O", 0.913, 0.4457, 0.7608], ["O", 0.3162, 0.7466, 0.4023], ["O", 0.9631, 0.7157, 0.784], ["O", 0.1721, 0.7306, 0.8707], ["N", 0.585, 0.6159, 0.6899], ["O", 0.4106, 0.3086, 0.7964], ["O", 0.1174, 0.117, 0.7394], ["Lu", 0.7371, 0.554, 0.2752], ["O", 0.3003, 0.412, 0.7292], ["Lu", 0.3599, 0.8419, 0.8293], ["Lu", 0.7347, 0.7439, 0.6271], ["O", 0.9307, 0.0476, 0.4083], ["Lu", 0.1214, 0.237, 0.4016], ["O", 0.3895, 0.9671, 0.6438], ["N", 0.7352, 0.3148, 0.6358], ["O", 0.781, 0.0682, 0.5474], ["O", 0.4747, 0.8569, 0.755], ["O", 0.0433, 0.3266, 0.4584], ["O", 0.8508, 0.4355, 0.2534], ["Lu", 0.4049, 0.9829, 0.7209], ["O", 0.7608, 0.0943, 0.7447], ["Lu", 0.2643, 0.1368, 0.5268], ["Lu", 0.5344, 0.4977, 0.8355], ["Lu", 0.4936, 0.7386, 0.4237], ["O", 0.1046, 0.9122, 0.3808], ["O", 0.2679, 0.2363, 0.3445], ["Lu", 0.1852, 0.7655, 0.5219], ["Lu", 0.9273, 0.4036, 0.3217], ["O", 0.6763, 0.5155, 0.7744], ["O", 0.3548, 0.5052, 0.4049], ["Lu", 0.312, 0.0839, 0.379], ["Lu", 0.8585, 0.2267, 0.606], ["Lu", 0.4923, 0.3866, 0.7168], ["O", 0.6153, 0.954, 0.4565], ["Lu", 0.3461, 0.7382, 0.6175], ["O", 0.5676, 0.0152, 0.8397], ["O", 0.3456, 0.6228, 0.2834], ["Lu", 0.5939, 0.0305, 0.3713], ["Lu", 0.0875, 0.641, 0.7297], ["H", 0.7889, 0.6919, 0.18], ["H", 0.8738, 0.4482, 0.2193], ["H", 0.4341, 0.6659, 0.2663], ["H", 0.4708, 0.3456, 0.2897], ["H", 0.1315, 0.0901, 0.873], ["H", 0.1787, 0.5792, 0.8163], ["H", 0.1468, 0.7753, 0.8956], ["H", 0.2819, 0.4801, 0.877]]}, "definitions": "The barrier for holes is the channel's valence edge less the insulator's, and that for electrons is the insulator's conduction edge less the channel's. By our own rule, the glass's valence edge passes over one filled level for every 20 anions, which in oxides usually puts it 0.2 to 0.7 eV under the highest, and with nitrogen can put it further. Its conduction edge passes over up to as many empty levels that are spread over fewer than ten atoms.", "notes_on_the_results": {"why_null": "Most of this design's stacks have no gap, so charge can cross their interfaces and pin the line-up. The mean barriers are left null, as are those of each stack with no gap."}, "run_times": ["r²SCAN and HSE06 on the channel in our DFT code, 2 runs (3 to 12 atoms): 8 to 30 s each on 16 vCPUs (AMD EPYC, Intel Xeon).", "melt, quench and vibrations of the glass with PET-MAD, 6 runs (102 atoms): 1,807 to 3,813 s each on 4 vCPUs (AMD EPYC).", "r²SCAN relaxation of the glass in our DFT code, 6 runs (102 atoms): 217 to 695 s each on 16 vCPUs (AMD EPYC).", "levels of the glass in our DFT code, once with HSE06 and twice with dielectric-dependent PBE0, 6 runs (102 atoms): 584 to 1,230 s each on 16 vCPUs (AMD EPYC, Intel Xeon).", "melt and quench of the film with PET-MAD, 16 runs (121 atoms): 1,687 to 3,472 s each on 4 vCPUs (AMD EPYC).", "relaxation of the sheet on the film with PET-MAD and D3, 16 runs (157 atoms): 213 to 610 s each on 4 vCPUs (AMD EPYC, Intel Xeon).", "r²SCAN+rVV10 relaxation of the stack in our DFT code, 16 runs (157 atoms): 114 to 270 s each on 16 vCPUs (AMD EPYC, Intel Xeon)."]}